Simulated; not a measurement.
{"formula": "LaVO3", "space_group": "P2_1/c", "property": "a calculation that gave no result", "of": {"calculation": "spin-polarised G₀W₀", "settings": {"start": "r²SCAN"}}, "method": {"name": "spin-polarised G₀W₀, for the crystal as relaxed in r²SCAN+U (U = 1 eV on V)", "program": "VASP 6.6.1"}, "notes": ["The remaining notes are on the crystal's structure and ground state.", "In our tests on oxides, the gap in r²SCAN with a U missed measured ones by 0.5 eV on average, and was about as often too wide as too narrow.", "r²SCAN+U can choose the wrong magnetic order, or give one to a crystal that really has none.", "With a U, an order of the d orbitals can distort a crystal far more than it really does."], "caution": "The crystal's structure or ground state is in some doubt; see the notes after the results.", "structure": {"cell": {"a": 5.558, "b": 5.501, "c": 9.679, "beta": 124.84}, "sites": [["La", "4e", 0.2464, 0.0289, 0.7505], ["V", "2a", 0, 0, 0], ["V", "2d", 0.5, 0, 0.5], ["O", "4e", 0.1757, 0.2186, 0.4593], ["O", "4e", 0.2363, 0.7179, 0.4581], ["O", "4e", 0.3293, 0.0133, 0.2534]], "relaxed_in": "r²SCAN+U (U = 1 eV on V)", "starting_structure": "a measured one from the Crystallography Open Database"}, "ground_state": {"method": "r²SCAN+U", "program": "our DFT code", "energy_above_hull_meV_per_atom": 0, "magnetic_order": "antiferromagnetic"}, "notes_on_the_results": {"notes": ["In VASP the d electrons didn't stay in the orbitals that they fill in the ground state.", "The remaining notes are on the crystal's structure and ground state.", "The crystal's structure is within 0.1 Å of space group Pnma.", "The crystal's relaxation began in space group Pnma with 20 atoms in the primitive cell, and didn't keep that symmetry.", "The lowest calculated mixture of competing phases rests on the fitted energy of V, with which that metal's compounds are usually off by 0.1 eV for each of its atoms, and seldom by over 0.3. Alloys and other metal-rich compounds of V are left out in r²SCAN+U, and one of them might lower the mixture."]}, "run_times": {"this_calculation": ["VASP, G₀W₀@r²SCAN quasiparticle energies with ground states in r²SCAN+U and r²SCAN (20 atoms, 2 k-points, 640 bands, 100 eV screening cutoff, spin-polarised): 5.8 min on 16 vCPUs (Intel Xeon)."]}}